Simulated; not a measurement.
{"formula": "W3NiIr4", "space_group": "I4/mmm", "property": "relaxed structure and formation energy", "method": {"name": "r²SCAN", "program": "dft", "known_error": "On alloys and other crystals with few anions or none in our tests, it missed measured formation enthalpies by 0.05 eV per atom and volumes by 1.5% on average. Its competing phases and elements may have used any of our builds. Put on one zero, their energies agreed within 0.13 meV per atom in nine of ten, but about one magnetic run in fifty ended in another state."}, "notes": ["A learned potential took the relaxation's first steps, and DFT finished it. No distortion of lower symmetry was looked for, except any that an order of spins or orbitals brings, so the crystal may be unstable against one.", "The values with spin–orbit coupling rest on a further run, with no atom moved. All the others leave it out.", "The hull is built from a list of measured and predicted phases of these elements, in the same method. Most of those were relaxed by a learned potential and then loosely by DFT, which in a few left the potential's cell as it was.", "In our tests the cohesive energies of 22 transition metals missed by 0.4 eV per atom on average, and a compound carries its elements' errors in proportion.", "The states at the Fermi level are averaged over about 0.1 eV.", "A label such as W1 counts that element's sites, in the structure's order.", "The formation energy is relative to bcc W, ferromagnetic fcc Ni and fcc Ir.", "Our list of phases has no other structure of this formula, so none was compared."], "structure": {"cell": {"a": 3.891, "c": 15.113}, "sites": [["W", "2a", 0, 0, 0], ["W", "4e", 0, 0, 0.2544], ["Ni", "2b", 0, 0, 0.5], ["Ir", "8g", 0, 0.5, 0.1215]], "relaxed_in": "r²SCAN", "before_relaxation": {"source": "a calculated one from the Alexandria database", "space_group": "I4/mmm", "cell": {"a": 3.927, "c": 15.218}, "sites": [["W", "2a", 0, 0, 0], ["W", "4e", 0, 0, 0.2545], ["Ni", "2b", 0, 0, 0.5], ["Ir", "8g", 0, 0.5, 0.1221]]}}, "values": {"formation_energy_eV_per_atom": -0.249, "energy_above_hull_meV_per_atom": 54, "cohesive_energy_eV_per_atom": 7.38, "band_gap_eV": 0.0, "states_at_fermi_level_per_eV_per_atom": 0.52, "unenhanced_sommerfeld_coefficient_mJ_per_K2_per_mol_of_atoms": 1.22, "density_g_per_cm3": 20.01, "volume_Å3_per_atom": 14.3, "magnetic_order": "none", "formation_energy_with_spin_orbit_eV_per_atom": -0.245, "band_gap_with_spin_orbit_eV": 0.0, "states_at_fermi_level_with_spin_orbit_per_eV_per_atom": 0.52, "dimensions_of_bonding": 3, "is_polar": false, "nearest_neighbours_Å": {"Ni–Ir": 2.68, "W–Ir": 2.68}, "neighbours": {"W1": "8 Ir at 2.68 Å and 4 Ni at 2.75 Å [cuboctahedron]", "W2": "8 Ir (4 at 2.70 and 4 at 2.80 Å) and 4 W at 2.75 Å [cuboctahedron]", "Ni": "8 Ir at 2.68 Å and 4 W at 2.75 Å [cuboctahedron]", "Ir": "6 W (2 at 2.68, 2 at 2.70 and 2 at 2.80 Å), 2 Ni at 2.68 Å and 4 Ir at 2.75 Å [cuboctahedron]"}, "shortest_distances_of_other_pairs_Å": {"Ni–Ni": 3.89}, "lowest_mixture_of_other_formulas": [{"formula": "WIr2", "space_group": "Pnma", "share_of_atoms": 0.375, "formation_energy_eV_per_atom": -0.367, "structure_is_from": "Alexandria"}, {"formula": "WIr", "space_group": "Pmma", "share_of_atoms": 0.375, "formation_energy_eV_per_atom": -0.301, "structure_is_from": "the Materials Project"}, {"formula": "WNi2Ir", "space_group": "Pmn2_1", "share_of_atoms": 0.25, "formation_energy_eV_per_atom": -0.214, "structure_is_from": "our own calculations"}], "energy_above_that_mixture_meV_per_atom": 54}, "notes_on_the_results": {"notes": ["No lower state came from starting with parallel or opposed spins."]}, "run_times": {"relaxation_and_ground_state": ["The learned potential PET-OMat, first guess at the structure, which DFT may not use (8 atoms): 11 s on 4 vCPUs (AMD EPYC).", "r²SCAN single point, 9 runs: from 6 s (8 atoms, 392 k-points, light settings) to 25 s (16 atoms, 196 k-points, spin-polarised, light settings) on 4 vCPUs, summing to 1.9 min.", "r²SCAN single point, 2 runs (16 atoms, spin-polarised, light settings): 10 s (200 k-points) and 21 s (288 k-points) on 16 vCPUs (AMD EPYC).", "r²SCAN relaxation (8 atoms, 400 k-points, 5 steps): 23 s on 4 vCPUs (AMD EPYC).", "r²SCAN single point with band energies (8 atoms, 400 k-points, bands at 172 k-points): 25 s on 4 vCPUs (Intel Xeon).", "r²SCAN single point with density of states (8 atoms, 243 k-points, 1,944-point k-mesh for the density of states): 17 s on 4 vCPUs (AMD EPYC).", "r²SCAN+SOC single point with density of states (8 atoms, 243 k-points, 1,944-point k-mesh for the density of states): 17 s on 16 vCPUs (AMD EPYC).", "Together these used 25 vCPU-minutes."]}}